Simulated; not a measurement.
{"formula": "AlB12H12", "space_group": "P-1", "property": "refractive index and optical absorption", "method": {"name": "r²SCAN+rVV10 by independent particles, moved to HSE06's gap, without excitons, local fields, phonons or spin–orbit coupling", "program": "dft", "known_error": "We have no test on magnets, and in our tests on 54 other crystals with direct gaps over 1.2 eV, it missed the refractive index measured below the gap by 3% on average."}, "notes": ["In a magnet one shift for all transitions is crude, and those within an ion's own shell, which colour many such crystals, are missing. Local fields would lower the index and the absorption most for light polarised perpendicular to its chains.", "The onsets share the error of HSE06's gap. We have no test on such magnets, and in our tests on 44 magnetic insulators of 3d metals HSE06 missed the measured gap by 0.7 eV on average.", "The remaining notes are on the crystal's structure and ground state.", "r²SCAN+rVV10 can choose the wrong magnetic order, or give one to a crystal that really has none."], "caution": "The crystal's structure or ground state is in some doubt; see the notes after the results.", "structure": {"cell": {"a": 6.556, "b": 6.985, "c": 10.776, "alpha": 88.06, "beta": 88.62, "gamma": 65.98}, "sites": [["Al", "2i", 0.2294, 0.0482, 0.2536], ["B", "2i", 0.0094, 0.6001, 0.1796], ["B", "2i", 0.0501, 0.0562, 0.6643], ["B", "2i", 0.0686, 0.8231, 0.196], ["B", "2i", 0.0673, 0.6655, 0.33], ["B", "2i", 0.1432, 0.1599, 0.9055], ["B", "2i", 0.1557, 0.4122, 0.6893], ["B", "2i", 0.1823, 0.9431, 0.8087], ["B", "2i", 0.191, 0.1975, 0.5913], ["B", "2i", 0.284, 0.3061, 0.835], ["B", "2i", 0.3415, 0.9551, 0.6758], ["B", "2i", 0.3979, 0.0276, 0.8258], ["B", "2i", 0.4036, 0.1787, 0.6932], ["H", "2i", 0.0355, 0.0344, 0.3966], ["H", "2i", 0.1233, 0.1461, 0.0149], ["H", "2i", 0.1555, 0.571, 0.6457], ["H", "2i", 0.1359, 0.4504, 0.1268], ["H", "2i", 0.1867, 0.7809, 0.8496], ["H", "2i", 0.2101, 0.21, 0.4815], ["H", "2i", 0.2342, 0.5634, 0.3841], ["H", "2i", 0.2436, 0.8229, 0.1522], ["H", "2i", 0.3735, 0.3892, 0.8947], ["H", "2i", 0.4248, 0.8158, 0.3521], ["H", "2i", 0.4355, 0.0828, 0.1173], ["H", "2i", 0.5341, 0.1992, 0.3737]], "relaxed_in": "r²SCAN+rVV10", "starting_structure": "a guess, made by putting other elements into another crystal's structure, and relaxing or resizing it with learned potentials"}, "values": {"refractive_index_at_long_wavelengths": 1.98, "electronic_permittivity": 3.9, "refractive_index_at_589_nm": 2.17, "refractive_index_at_589_nm_by_polarisation": {"nearly perpendicular to the ac plane": 2.0, "nearly perpendicular to the ab plane": 2.12, "at 4° from a": 2.38}, "birefringence_at_long_wavelengths": 0.13, "birefringence_at_589_nm": 0.386, "abbe_number": null, "onset_of_direct_absorption_at_1_per_μm_eV": 2.12, "onset_above_band_gap_eV": 0.13, "onset_of_direct_absorption_at_10_per_μm_eV": 4.44, "direct_absorption_at_589_nm_per_μm": 0.35, "efficiency_of_an_ideal_solar_cell_0.5_μm_thick_by_direct_absorption_percent": 5.3}, "ground_state": {"method": "r²SCAN+rVV10", "program": "dft", "energy_above_hull_meV_per_atom": 0, "magnetic_order": "antiferromagnetic", "kind_of_order_is_decided_in_this_method": false}, "notes_on_the_results": {"notes": ["Every transition is moved up by 0.28 eV, which makes the least direct gap 2.04 eV, as in HSE06. The band gap in HSE06 is 2.00 eV, and without phonons nothing is absorbed between the two.", "The transition across r²SCAN+rVV10's least direct gap is forbidden or nearly so: its Kane energy 2|p|²/m is under 0.01 eV. The first transition at that point whose mean Kane energy is 1 eV or more lies 2.62 eV higher.", "Some polarisation reaches 1 per μm at 2.12 eV, and each has done so by 3.67 eV. But they don't all reach it at once until 3.94 eV.", "Up to 9 eV, the mean ε₂, smoothed by 0.1 eV, has 5 peaks, of which the lowest in energy and the most prominent are 0.52 at 2.2 eV, 1.9 at 4.7 eV, 1.6 at 5.3 eV and 6.7 at 7.6 eV.", "Light of 589 nm lies above the direct gap, so the index there is the real part of a complex one, which we haven't tested and which can change fast with the wavelength. The mean index doesn't rise from 656 nm to 486, where it is 2.05 and 2.03, so it has no Abbe number.", "Sunlight (AM1.5G) offers 14.7 mA/cm² above the band gap of 2.00 eV, of which a film 500 nm thick on a mirror, with no reflection at its front, absorbs 3.5. With only the radiative loss of a perfect absorber with that gap, a film's efficiency would be 5.3%.", "The remaining notes are on the crystal's structure and ground state.", "Started from a learned potential's guess instead, DFT relaxes the crystal into another form, with space group P-1 and 8.76 Å³ per atom, which is 27 meV per atom lower, and which the energy above the hull doesn't count.", "Where a spin is spread over several atoms, as here, the gap in r²SCAN+rVV10 was typically about half of HSE06's in our tests."]}, "run_times": {"this_property": ["HSE06 single point with band energies (100 atoms, 8 k-points, bands at 6 k-points, spin-polarised): 72 s on 32 vCPUs (AMD EPYC).", "r²SCAN+rVV10 single point with independent-particle optics (100 atoms, 45 k-points, 329 bands, k·p interpolation between the k-points, spin-polarised): 2.6 min on 16 vCPUs (AMD EPYC).", "r²SCAN+rVV10 single point with independent-particle optics (100 atoms, 45 k-points, 1 k-point for the optics, 126 empty bands, spin-polarised): 2.1 min on 16 vCPUs (AMD EPYC).", "Together these used 1.9 vCPU-hours."]}}